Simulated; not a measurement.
{"formula": "KLa(SO4)2·H2O", "space_group": "P3_221", "property": "refractive index and optical absorption", "method": {"name": "r²SCAN by independent particles, moved to HSE06's gap, without excitons, local fields, phonons or spin–orbit coupling", "program": "dft", "known_error": "In our tests on 54 crystals with direct gaps over 1.2 eV, it missed the refractive index measured below the gap by 3% on average, while Abbe numbers were about a quarter too high, and absorption near the edge was often only half the measured."}, "notes": ["r²SCAN misplaces the f levels of La, so the transitions from or to them are unreliable.", "The onsets share the error of HSE06's gap. In our tests on 19 crystals other than halides to which it gave over 6 eV, HSE06 missed the measured gap, mostly an edge of absorption, by 0.65 eV on average, and was usually too narrow.", "The remaining notes are on the crystal's structure and ground state.", "The gap in r²SCAN is typically 20 to 30% too narrow, by our tests."], "caution": "Some of these results are doubtful; see the notes after them.", "structure": {"cell": {"a": 7.206, "c": 13.243}, "sites": [["K", "3a", 0.4488, 0, "2/3"], ["La", "3b", 0.4364, 0, "1/6"], ["H", "6c", 0.041, 0.955, 0.4576], ["S", "6c", 0.0043, 0.4418, 0.592], ["O", "3b", 0.0819, 0, "1/6"], ["O", "6c", 0.1143, 0.6239, 0.6631], ["O", "6c", 0.1197, 0.3689, 0.0102], ["O", "6c", 0.1376, 0.6132, 0.143], ["O", "6c", 0.1601, 0.4138, 0.5305]], "relaxed_in": "r²SCAN", "starting_structure": "a calculated one from the Materials Project"}, "values": {"refractive_index_at_long_wavelengths": 1.57, "electronic_permittivity": 2.45, "refractive_index_at_589_nm": 1.58, "refractive_index_at_589_nm_by_polarisation": {"across c": 1.56, "along c": 1.6}, "birefringence_at_long_wavelengths": 0.034, "birefringence_at_589_nm": 0.035, "abbe_number": 87, "onset_of_direct_absorption_at_1_per_μm_eV": 7.67, "onset_above_band_gap_eV": 0.01, "onset_of_direct_absorption_at_10_per_μm_eV": 7.76, "direct_absorption_at_589_nm_per_μm": 0, "efficiency_of_an_ideal_solar_cell_0.5_μm_thick_by_direct_absorption_percent": 0.0}, "measured": ["Measured on KLa(SO4)2(H2O) (P21/c): refractive index 1.584 (single crystal, at 591 nm, middle principal value, 298 K).", "Measured on KLa(SO4)2(H2O) (P21/c): refractive index 1.59 (single crystal, at 488 nm, middle principal value, 298 K).", "Measured on KLa(SO4)2(H2O) (P21/c): refractive index 1.608 (single crystal, at 488 nm, greatest principal value, 298 K).", "Measured on KLa(SO4)2(H2O) (P21/c): refractive index 1.604 (single crystal, at 591 nm, greatest principal value, 298 K).", "Measured on KLa(SO4)2(H2O) (P21/c): refractive index 1.55 (single crystal, at 591 nm, least principal value, 298 K)."], "ground_state": {"method": "r²SCAN", "program": "dft", "energy_above_hull_meV_per_atom": 8, "magnetic_order": "none"}, "notes_on_the_results": {"notes": ["Every transition is moved up by 2.34 eV, which makes the least direct gap 7.66 eV, as in HSE06. That is also its band gap.", "The transition across r²SCAN's least direct gap, at Γ, is weak: its Kane energy 2|p|²/m is 0.03 eV, as a mean over polarisations (0.05 across c and 0.00 along c). That is summed over the 4 transitions within about 0.03 eV of the lowest. The first transition at that point whose mean Kane energy is 1 eV or more lies 1.76 eV higher. But absorption is strong just above that gap, so the transition across the least direct gap doesn't describe the edge.", "The polarisations' onsets lie close together: their spread, from where one reaches 1 per μm to where all do, is 0.03 eV.", "Up to 15 eV, the mean ε₂, smoothed by 0.1 eV, has peaks of 0.77 at 7.9 eV, 1.9 at 10.0 eV and 3.3 at 12.6 eV.", "Spin–orbit coupling, which is left out, narrows the band gap by 0.08 eV, and may move the onsets by as much."]}, "run_times": {"this_property": ["HSE06 single point with band energies (45 atoms, 9 k-points, bands at 6 k-points): 81 s on 16 vCPUs (AMD EPYC).", "r²SCAN single point with independent-particle optics (45 atoms, 36 k-points, 298 bands, k·p interpolation between the k-points): 90 s on 4 vCPUs (AMD EPYC).", "r²SCAN single point with independent-particle optics (45 atoms, 36 k-points, 1 k-point for the optics, 119 empty bands): 24 s on 16 vCPUs (AMD EPYC).", "Together these used 34 vCPU-minutes."]}}